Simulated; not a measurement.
{"title": "First ligand exchange, on GaN(10-10), with one NH₂ on each top Ga and one H on each top N: SiMe₃(NMe₂) binds at N–H and loses NMe₂ as HNMe₂", "sort": "first ligand exchange", "process": "Steps of this sort occur in an inhibitor's adsorption for area-selective deposition. These molecules and this surface are one of many combinations that were calculated for comparison, and need not be a working process.", "equation": "N–H* + SiMe₃(NMe₂) → N–SiMe₃* + HNMe₂", "notation": "A star marks what is bound to the surface. Me is methyl and NMe₂ is dimethylamido.", "surface": "GaN(10-10), with one NH₂ on each top Ga and one H on each top N", "molecules": ["SiMe₃(NMe₂), (dimethylamino)trimethylsilane (DMATMS)", "HNMe₂, dimethylamine"], "series": [{"series": "on several surfaces: SiMe₃(NMe₂) binds at X–H and loses NMe₂ as HNMe₂", "what_changes": "the surface", "here": "GaN(10-10), with one NH₂ on each top Ga and one H on each top N"}], "method": {"slab": "The slab was cut from the bulk crystal, with 4 bilayers and the same ending on its back. That and the lowest 2 bilayers are held. The best arrangements from annealing with the learned potential PET-MAD-S were at most 0.01 eV lower in DFT. The cell has r²SCAN+rVV10's own lattice constants. For this record DFT relaxed all but the 72 held atoms of the slab's 144 (Ga₄₈N₆₀H₃₆), in a periodic cell of 10.85 by 10.35 Å at 118° (0.99 nm²) that is 32.5 Å high.", "dft": "Plane-wave PAW DFT in our DFT code, with a cutoff of 510 eV (around which the plane waves fade out), the Γ point alone, Gaussian smearing of 0.01 eV and a dipole correction. Each gas is one molecule in a box, at the same cutoff. Structures were converged on r²SCAN+rVV10's own forces, to 0.03 eV/Å unless a doubt says otherwise, by our optimiser, in which a learned potential only chooses the next point. Each energy is then a single point with a search for lower electronic states, magnetic ones included. The values in HSE06-D3(BJ), rev-vdW-DF2, RPBE and ωB97M-V are such single points on r²SCAN+rVV10's structures, and not those methods' own minima or saddles. RPBE has no dispersion term, so can put a state that dispersion binds, as it does a large adsorbed molecule, far too high.", "search": "Paths were searched with the potential PET-MAD (PET-MAD-S 1.6, learned from r²SCAN without spin), with D3(BJ) added. From 9 choices of reacting atoms it relaxed 224 poses with the bonds half made, tried to climb from 33 of them to saddles, and drove the bonds from 20 other starts, and found 32 paths, repeats included. The choices were of these sorts: at an NH₂ bonded to one Ga, with that group's own hydrogen; at an NH bonded to three Ga, with that group's own hydrogen; at an NH₂ bonded to one Ga, with the proton of a neighbour, an NH₂ bonded to one Ga; at an NH bonded to three Ga, with the proton of a neighbour, an NH₂ bonded to one Ga; at an NH₂ bonded to one Ga, with the proton of a neighbour, an NH bonded to three Ga. A second learned potential made 162 further searches for saddles and relaxed 200 poses of the adsorbed gas. 8 of the lowest paths were then tried in DFT. The record gives one that runs downhill from the gas if there is one, and otherwise the lowest, preferring those without side reactions. Each saddle has a negative curvature in DFT, and was followed down on both sides. A lower path, or another reaction altogether, may exist. Any barrier between the gas and the path's start wasn't searched for in DFT.", "zero_point_terms": "They are harmonic, from the vibrations of 11 atoms at and around the reacting bonds, with all the others held. Each is for r²SCAN+rVV10's own states, and needn't suit a method whose value is between others. None is given for a value whose free molecule isn't wholly among those atoms.", "warnings": "The optimiser's points go through the program's interface for dynamics, which can warn of a trajectory's energy whenever the search jumps to an unrelated structure. A real change of electronic state at a given structure shows against its single point, and is then listed as a doubt."}, "known_errors": ["This sort of step missed our check against measurements. Against 4 measured apparent activation energies, of silanes with silica's OH and of water with Al–CH₃, with zero-point terms added, r²SCAN+rVV10 was off by 0.27 eV on average (31% of their mean size), and too low in 2. On the same structures the error was 0.26 eV (30%) in HSE06-D3(BJ), 0.28 eV (33%) in rev-vdW-DF2, 0.48 eV (56%) in RPBE. Of 5 differences over 0.3 eV between those cases, r²SCAN+rVV10 had the right sign in 3, and was off by 0.45 eV (55%) on average. One reference was measured in supercritical CO₂, and one is our slope through two measured rates. No barrier of a metal precursor, or on a nitride, was checked. As a rough test of energies, one molecule's ligand exchanges in r²SCAN+rVV10 released this share of a whole cycle's measured heat, which includes the film's condensation: 72% for Al₂O₃.", "In 97 random steps of this kind, searched with one potential, a second search with twice the tries found a path more than 0.1 eV lower, or one with no barrier, in 16, where barriers averaged 0.9 eV. Three slower ones hadn't ended, and neither search can find a mechanism that wasn't among its routes.", "On our structures, mostly of non-metals, VASP's single points repeated 133 of r²SCAN+rVV10's barriers to 0.008 eV on average (1% of their mean size), and 159 reaction energies to 0.012 eV (1%). A finer k-mesh moved such values by under 0.01 eV on average (under 1%), and by 0.17 eV at most.", "Energies are electronic ones, extrapolated to no smearing, with no zero-point, thermal or entropy terms and no spin–orbit coupling. They hold for this slab and coverage, and the slab's size wasn't varied for this case."], "reacting_bonds": {"site_and_mechanism": "at an NH₂ bonded to one Ga, with that group's own hydrogen", "bonds_to_form": ["H110–N159", "Si145–N109"], "bonds_to_break": ["N109–H110"], "bonds_free_to_break_or_stay": ["Si145–N159"]}, "outcome": "One saddle was found on the path.", "values": [{"quantity": "barrier", "definition": "The energy of the saddle less that of the adsorbed complex. The path itself starts 0.05 eV above the latter, and no barrier between those two was calculated.", "eV": {"r²SCAN+rVV10": 1.79, "HSE06-D3(BJ)": 1.83, "rev-vdW-DF2": 1.74, "RPBE": 2.15, "ωB97M-V": 1.92}, "agreement": "The slab's 4 methods with dispersion span 0.18 eV, or 10% of r²SCAN+rVV10's value.", "zero_point_term_to_add_eV": {"r²SCAN+rVV10": -0.11}}, {"quantity": "saddle's energy from the gas", "definition": "The energy of the saddle less that of the reactants apart. It's negative where the saddle lies below the gas's level.", "eV": {"r²SCAN+rVV10": 1.17, "HSE06-D3(BJ)": 1.17, "rev-vdW-DF2": 1.24, "RPBE": 2.53, "ωB97M-V": 1.27}, "agreement": "The slab's 4 methods with dispersion agree on the sign, and span 0.10 eV, or 9% of r²SCAN+rVV10's value. RPBE, without dispersion, has the same sign as r²SCAN+rVV10."}, {"quantity": "reverse barrier", "definition": "The energy of the saddle less that of the path's end.", "eV": {"r²SCAN+rVV10": 1.86, "HSE06-D3(BJ)": 1.97, "rev-vdW-DF2": 1.77, "RPBE": 1.92, "ωB97M-V": 2.02}, "agreement": "The slab's 4 methods with dispersion span 0.25 eV, or 13% of r²SCAN+rVV10's value.", "zero_point_term_to_add_eV": {"r²SCAN+rVV10": -0.13}}, {"quantity": "largest rise", "definition": "Each method's own largest rise from one state to a later one, between the reactants and the products, among the states that it calculated. In r²SCAN+rVV10 it's from the adsorbed complex to the saddle.", "eV": {"r²SCAN+rVV10": 1.79, "HSE06-D3(BJ)": 1.83, "rev-vdW-DF2": 1.74, "RPBE": 2.53, "ωB97M-V": 1.92}, "agreement": "The slab's 4 methods with dispersion span 0.18 eV, or 10% of r²SCAN+rVV10's value.", "zero_point_term_to_add_eV": {"r²SCAN+rVV10": -0.11}}, {"quantity": "adsorption energy", "definition": "The energy of the adsorbed complex less that of the reactants apart. It's negative where the gas binds, before it reacts. Only places near the reacting sites were searched.", "eV": {"r²SCAN+rVV10": -0.62, "HSE06-D3(BJ)": -0.65, "rev-vdW-DF2": -0.51, "RPBE": 0.38, "ωB97M-V": -0.65}, "agreement": "The slab's 4 methods with dispersion agree on the sign, and span 0.14 eV, or 23% of r²SCAN+rVV10's value. RPBE, without dispersion, has the opposite sign to r²SCAN+rVV10."}, {"quantity": "reaction energy", "definition": "The energy of the products apart less that of the reactants apart. It's negative where the step releases energy. The surface after was relaxed from this path's end, and may not be in its lowest form.", "eV": {"r²SCAN+rVV10": -0.26, "HSE06-D3(BJ)": -0.37, "rev-vdW-DF2": -0.16, "RPBE": 0.39, "ωB97M-V": -0.31}, "agreement": "The slab's 4 methods with dispersion agree on the sign, and span 0.21 eV, or 81% of r²SCAN+rVV10's value. RPBE, without dispersion, has the opposite sign to r²SCAN+rVV10."}, {"quantity": "reaction energy before anything leaves", "definition": "The energy of the path's end less that of the reactants apart.", "eV": {"r²SCAN+rVV10": -0.68, "HSE06-D3(BJ)": -0.8, "rev-vdW-DF2": -0.53, "RPBE": 0.6, "ωB97M-V": -0.74}, "agreement": "The slab's 4 methods with dispersion agree on the sign, and span 0.27 eV, or 40% of r²SCAN+rVV10's value. RPBE, without dispersion, has the opposite sign to r²SCAN+rVV10."}, {"quantity": "desorption energy of what leaves", "definition": "The energy of the products apart less that of the path's end. It includes the surface's relaxation afterwards, and no barrier to it was searched for.", "eV": {"r²SCAN+rVV10": 0.42, "HSE06-D3(BJ)": 0.43, "rev-vdW-DF2": 0.37, "RPBE": -0.21, "ωB97M-V": 0.43}, "agreement": "The slab's 4 methods with dispersion agree on the sign, and span 0.06 eV, or 14% of r²SCAN+rVV10's value. RPBE, without dispersion, has the opposite sign to r²SCAN+rVV10."}], "rate_constants": {"about": "log₁₀ of rates in s⁻¹ over one saddle at one site, by harmonic transition-state theory. Each takes its method's energies, and r²SCAN+rVV10's quantum vibrations of the atoms that the zero-point terms cover, with those under 50 cm⁻¹ raised to that. The spread is that of the methods with dispersion. It isn't the whole error, since tunnelling, other paths, anharmonic motion and the other atoms' entropy are left out. None is given where a barrier is too low for the theory, or from a molecule that the method binds by under 3kT. They haven't been checked against measurements, and aren't rates of growth or etching.", "tables": [{"of": "From the adsorbed complex over the saddle. The molecule can desorb instead, so this doesn't rank gases by how readily they react.", "rates": [{"celsius": 100, "log10_per_second": {"r²SCAN+rVV10": -10.1, "HSE06-D3(BJ)": -10.7, "rev-vdW-DF2": -9.5, "RPBE": null, "ωB97M-V": -11.9}, "spread_in_decades": 2.4}, {"celsius": 200, "log10_per_second": {"r²SCAN+rVV10": -5.3, "HSE06-D3(BJ)": -5.7, "rev-vdW-DF2": -4.8, "RPBE": null, "ωB97M-V": -6.7}, "spread_in_decades": 1.9}, {"celsius": 300, "log10_per_second": {"r²SCAN+rVV10": -2.2, "HSE06-D3(BJ)": -2.5, "rev-vdW-DF2": -1.7, "RPBE": null, "ωB97M-V": -3.3}, "spread_in_decades": 1.6}, {"celsius": 400, "log10_per_second": {"r²SCAN+rVV10": 0.1, "HSE06-D3(BJ)": -0.2, "rev-vdW-DF2": 0.4, "RPBE": null, "ωB97M-V": -0.9}, "spread_in_decades": 1.3}]}, {"of": "Backwards from the path's end over the saddle. The molecule can desorb instead, so this doesn't rank gases by how readily they react.", "rates": [{"celsius": 100, "log10_per_second": {"r²SCAN+rVV10": -10.6, "HSE06-D3(BJ)": -12.1, "rev-vdW-DF2": -9.4, "RPBE": null, "ωB97M-V": -12.7}, "spread_in_decades": 3.3}, {"celsius": 200, "log10_per_second": {"r²SCAN+rVV10": -5.6, "HSE06-D3(BJ)": -6.8, "rev-vdW-DF2": -4.6, "RPBE": null, "ωB97M-V": -7.3}, "spread_in_decades": 2.7}, {"celsius": 300, "log10_per_second": {"r²SCAN+rVV10": -2.3, "HSE06-D3(BJ)": -3.3, "rev-vdW-DF2": -1.5, "RPBE": null, "ωB97M-V": -3.7}, "spread_in_decades": 2.2}, {"celsius": 400, "log10_per_second": {"r²SCAN+rVV10": 0.0, "HSE06-D3(BJ)": -0.9, "rev-vdW-DF2": 0.6, "RPBE": null, "ωB97M-V": -1.2}, "spread_in_decades": 1.8}]}]}, "notes": ["A separate search over sites and conformers found no product of this equation alone that lies more than 0.05 eV below this path's."], "states": {"about": "All of these are r²SCAN+rVV10's, unless a key names another method. An atom's number is its place in the cell, and a bonded neighbour is any atom within about 1.3 times the sum of the covalent radii, which at a saddle can be a mere contact. Energies count from the surface before the step, with any arriving gas far away. An imaginary wavenumber is from DFT's curvature along a direction that the optimiser's model gave, so its size is a lower limit. Stiff vibrations are the harmonic ones above 1300 cm⁻¹, of the atoms around the reacting bonds alone. A slab's gap and edges are those of the whole thin slab at its k-points, surface states and underside included, so they aren't the material's own. Where a molecule has no bound empty level, its LUMO is a state of its box. The dipole is the whole cell's, and is positive where its positive end is on top.", "in_order": [{"state": "the surface before the step", "is": "a minimum", "lengths_Å": {"N109–H110": 1.01}, "stiff_vibrations_per_cm": [1581, 3426, 3540], "bonded_neighbours_Å": {"N109": "H110 1.01, H111 1.02, Ga89 1.89", "H110": "N109 1.01"}, "bader_charges_e": {"N109": -1.31, "H110": 0.34}, "gap_eV": {"r²SCAN+rVV10": 2.59, "HSE06-D3(BJ)": 3.58}, "band_edges_from_the_vacuum_eV": {"r²SCAN+rVV10": {"highest_filled": -5.07, "lowest_empty": -2.48}, "HSE06-D3(BJ)": {"highest_filled": -5.7, "lowest_empty": -2.12}}, "dipole_e_Å": 0.32}, {"state": "the arriving gas", "is": "a molecule of SiC₅H₁₅N", "lengths_Å": {"Si145–N159": 1.73}, "bonded_neighbours_Å": {"Si145": "N159 1.73, C150 1.87, C146 1.87, C154 1.88", "N159": "C160 1.45, C158 1.45, Si145 1.73"}, "bader_charges_e": {"Si145": 3.02, "N159": -1.51}, "homo_lumo_gap_eV": {"r²SCAN+rVV10": 4.76, "HSE06-D3(BJ)": 5.12}}, {"state": "the adsorbed complex", "is": "a minimum off the path, the lowest that was found with the gas whole, which may lie at another site", "energy_eV": -0.62, "lengths_Å": {"Si145–N159": 1.74, "N159–H110": 2.25, "Si145–H110": 2.96}, "stiff_vibrations_per_cm": [1599, 3382, 3473], "bonded_neighbours_Å": {"H110": "N109 1.02", "Si145": "N159 1.74, C154 1.87, C146 1.87, C150 1.88", "N159": "C160 1.45, C158 1.45, Si145 1.74"}, "bader_charges_e": {"H110": 0.38, "Si145": 3.01, "N159": -1.5, "sum over the atoms from the gas": 0.0}, "gap_eV": {"r²SCAN+rVV10": 2.59, "HSE06-D3(BJ)": 3.59}, "dipole_e_Å": 0.41}, {"state": "the path's start", "is": "a minimum", "energy_eV": -0.57, "lengths_Å": {"H110–N159": 2.24, "Si145–N109": 3.95, "N109–H110": 1.02, "Si145–N159": 1.74}}, {"state": "the saddle", "is": "a saddle", "energy_eV": 1.17, "lengths_Å": {"H110–N159": 1.17, "Si145–N109": 2.22, "N109–H110": 1.42, "Si145–N159": 1.93}, "angles_deg": {"N109–H110–N159": 135, "Si145–N159–H110": 83, "H110–N109–Si145": 68, "N159–Si145–N109": 70}, "imaginary_wavenumber_per_cm": 741, "stiff_vibrations_per_cm": [1612, 1846, 3362], "bonded_neighbours_Å": {"N109": "H111 1.03, Ga89 1.88, Si145 2.22", "H110": "N159 1.17", "Si145": "C146 1.88, C150 1.88, C154 1.93, N159 1.93, N109 2.22", "N159": "H110 1.17, C158 1.46, C160 1.47, Si145 1.93"}, "bader_charges_e": {"N109": -1.52, "H110": 0.48, "Si145": 2.95, "N159": -1.36}, "gap_eV": {"r²SCAN+rVV10": 2.49, "HSE06-D3(BJ)": 3.42}, "dipole_e_Å": 0.41}, {"state": "the path's end", "is": "a minimum", "energy_eV": -0.68, "lengths_Å": {"H110–N159": 1.01, "Si145–N109": 1.74, "N109–H110": 3.84, "Si145–N159": 4.58}, "stiff_vibrations_per_cm": [1475, 3438, 3495], "bonded_neighbours_Å": {"N109": "H111 1.02, Si145 1.74, Ga89 1.89", "H110": "N159 1.01", "Si145": "N109 1.74, C154 1.87, C146 1.87, C150 1.89", "N159": "H110 1.01, C158 1.45, C160 1.45"}, "bader_charges_e": {"N109": -1.75, "H110": 0.36, "Si145": 3.01, "N159": -1.06}, "gap_eV": {"r²SCAN+rVV10": 2.6, "HSE06-D3(BJ)": 3.6}, "dipole_e_Å": 0.2}, {"state": "the surface after the step", "is": "a minimum", "lengths_Å": {"Si145–N109": 1.74}, "stiff_vibrations_per_cm": [3439], "bonded_neighbours_Å": {"N109": "H111 1.02, Si145 1.74, Ga89 1.89", "Si145": "N109 1.74, C154 1.87, C146 1.87, C150 1.89"}, "bader_charges_e": {"N109": -1.75, "Si145": 3.01}, "gap_eV": {"r²SCAN+rVV10": 2.6, "HSE06-D3(BJ)": 3.59}, "band_edges_from_the_vacuum_eV": {"r²SCAN+rVV10": {"highest_filled": -5.17, "lowest_empty": -2.57}, "HSE06-D3(BJ)": {"highest_filled": -5.81, "lowest_empty": -2.21}}, "dipole_e_Å": 0.26}, {"state": "the leaving gas", "is": "a molecule of C₂H₇N", "lengths_Å": {"H110–N159": 1.01}, "stiff_vibrations_per_cm": [1477, 3514], "bonded_neighbours_Å": {"H110": "N159 1.01", "N159": "H110 1.01, C158 1.45, C160 1.45"}, "bader_charges_e": {"H110": 0.34, "N159": -1.03}, "homo_lumo_gap_eV": {"r²SCAN+rVV10": 5.15, "HSE06-D3(BJ)": 5.6}}]}, "structures": {"about": "Positions in Å of the reacting groups and the atoms that hold them, with the vacuum along +z. The slab is periodic in its plane, so two bonded atoms may be printed a cell apart. The minima and saddles are r²SCAN+rVV10's.", "the path's start": "Ga89 8.23 1.47 17.60; N109 8.54 0.70 19.28; H110 8.64 1.30 20.10; H111 7.79 0.05 19.51; Si145 7.73 2.82 22.52; C146 8.58 4.29 21.75; H147 8.85 4.09 20.71; H148 7.90 5.15 21.75; H149 9.48 4.60 22.28; C150 6.13 2.46 21.63; H151 5.49 3.35 21.64; H152 5.56 1.65 22.08; H153 6.31 2.22 20.58; C154 7.36 3.19 24.32; H155 6.88 2.34 24.81; H156 6.70 4.05 24.43; H157 8.28 3.41 24.88; C158 10.19 1.53 22.65; N159 8.78 1.44 22.33; C160 8.28 0.09 22.51; H161 10.56 2.55 22.50; H162 10.77 0.86 22.01; H163 10.40 1.25 23.70; H164 7.22 0.03 22.23; H165 8.38 -0.26 23.55; H166 8.83 -0.60 21.87", "the saddle": "Ga89 8.22 1.49 17.66; N109 8.35 0.95 19.45; H110 9.25 0.40 20.41; H111 7.67 0.19 19.48; Si145 8.12 1.90 21.45; C146 8.85 3.53 20.87; H147 8.97 3.64 19.80; H148 8.14 4.30 21.20; H149 9.80 3.76 21.36; C150 6.24 1.80 21.32; H151 5.82 2.62 21.92; H152 5.86 0.88 21.76; H153 5.87 1.90 20.30; C154 8.20 2.25 23.35; H155 7.82 1.42 23.95; H156 7.58 3.12 23.58; H157 9.21 2.47 23.70; C158 10.58 0.53 22.25; N159 9.28 0.36 21.58; C160 8.59 -0.85 22.02; H161 11.05 1.45 21.92; H162 11.23 -0.31 21.98; H163 10.46 0.55 23.33; H164 7.71 -1.02 21.40; H165 8.28 -0.77 23.07; H166 9.26 -1.72 21.92", "the path's end": "Ga89 8.20 1.50 17.62; N109 8.36 0.98 19.43; H110 11.91 0.31 20.75; H111 8.00 0.03 19.51; Si145 7.96 1.83 20.90; C146 8.77 3.52 20.93; H147 8.79 4.01 19.95; H148 8.22 4.19 21.60; H149 9.80 3.47 21.30; C150 6.12 2.12 21.16; H151 5.97 2.85 21.96; H152 5.59 1.21 21.47; H153 5.60 2.52 20.28; C154 8.57 0.82 22.35; H155 8.17 -0.19 22.31; H156 8.26 1.27 23.30; H157 9.67 0.76 22.34; C158 13.55 0.65 21.90; N159 12.17 0.24 21.73; C160 11.90 -1.07 22.27; H161 13.73 1.59 21.37; H162 14.29 -0.08 21.53; H163 13.76 0.81 22.96; H164 10.86 -1.35 22.06; H165 12.01 -1.05 23.36; H166 12.56 -1.87 21.89"}, "run_times": ["search for the step's paths with the learned potential PET-MAD and D3(BJ) (166 atoms): 9,020 s on 16 vCPUs (AMD EPYC).", "first guesses at the step's saddles with the learned potential PET-MAD and D3(BJ) (166 atoms): 1,209 s on 16 vCPUs (AMD EPYC).", "searches for saddles and their ends with a learned potential, and not DFT, 3 runs (166 atoms): 53 to 290 s each on one shared H100.", "turning groups about their bonds, with no energies: 6 s on 4 vCPUs (AMD EPYC).", "relaxations with a learned potential, and not DFT, 2 runs (156 to 166 atoms): 28 to 63 s each on one shared H100.", "checks of the proposed structures with the learned potential PET-MAD and D3(BJ), 2 runs (166 atoms): 48 to 327 s each on 8 vCPUs (AMD EPYC).", "r²SCAN+rVV10 relaxation in our DFT code, with the learned potential PET-MAD choosing the steps, 10 runs (144 to 166 atoms): 59 to 131 s each on 16 vCPUs (AMD EPYC, Intel Xeon).", "r²SCAN+rVV10 single point in our DFT code, with a search for lower electronic states, 13 runs (144 to 166 atoms): 51 to 117 s each on 16 vCPUs (AMD EPYC, Intel Xeon).", "r²SCAN+rVV10 relaxation of a molecule in our DFT code, with the learned potential PET-MAD choosing the steps, 3 runs (10 to 22 atoms): 26 to 36 s each on 8 vCPUs (AMD EPYC).", "r²SCAN+rVV10 single point of a molecule in our DFT code, with a search for lower electronic states, 3 runs (10 to 22 atoms): 24 to 35 s each on 8 vCPUs (AMD EPYC).", "r²SCAN+rVV10 search for saddles and their ends in our DFT code, with the learned potential PET-MAD choosing the steps (166 atoms): 3,073 s on 16 vCPUs (Intel Xeon).", "search for the lowest product with the learned potential PET-MAD and D3(BJ) (166 atoms): 845 s on 16 vCPUs (AMD EPYC).", "rev-vdW-DF2 single point of a molecule in our DFT code, with a search for lower electronic states, 2 runs (10 to 22 atoms): 13 to 20 s each on 8 vCPUs (AMD EPYC).", "RPBE single point of a molecule in our DFT code, with a search for lower electronic states, 2 runs (10 to 22 atoms): 7 to 12 s each on 8 vCPUs (AMD EPYC).", "HSE06-D3(BJ) single point of a molecule in our DFT code, with a search for lower electronic states (22 atoms): 12 s on one H200.", "ωB97M-V single point of a molecule in our DFT code, with a search for lower electronic states (22 atoms): 13 s on one H200.", "HSE06-D3(BJ) single point of a molecule in our DFT code, with a search for lower electronic states (10 atoms): 15 s on 8 vCPUs (AMD EPYC).", "ωB97M-V single point of a molecule in our DFT code, with a search for lower electronic states (10 atoms): 52 s on 8 vCPUs (AMD EPYC).", "rev-vdW-DF2 single point in our DFT code, with a search for lower electronic states (144 atoms): 41 s on 16 vCPUs (AMD EPYC).", "RPBE single point in our DFT code, with a search for lower electronic states (144 atoms): 28 s on 16 vCPUs (AMD EPYC).", "HSE06-D3(BJ) single point in our DFT code, with a search for lower electronic states (144 atoms): 12 s on one H200.", "ωB97M-V single point in our DFT code, with a search for lower electronic states (144 atoms): 33 s on one H200.", "rev-vdW-DF2 single points on 4 structures in our DFT code, with a search for lower electronic states (166 atoms): 226 s on 16 vCPUs (Intel Xeon).", "RPBE single points on 4 structures in our DFT code, with a search for lower electronic states (166 atoms): 168 s on 16 vCPUs (AMD EPYC).", "HSE06-D3(BJ) single points on 4 structures in our DFT code, with a search for lower electronic states (166 atoms): 51 s on one H200.", "ωB97M-V single points on 4 structures in our DFT code, with a search for lower electronic states (166 atoms): 111 s on one H200.", "r²SCAN+rVV10 force constants by finite differences in our DFT code, 5 runs (144 to 166 atoms): 374 to 539 s each on 16 vCPUs (AMD EPYC, Intel Xeon).", "r²SCAN+rVV10 force constants by finite differences in our DFT code, 2 runs (10 to 22 atoms): 74 to 260 s each on 8 vCPUs (AMD EPYC)."]}